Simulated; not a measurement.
{"formula": "Pd3V4Te16", "space_group": "C2/m", "property": "relaxed structure and formation energy", "method": {"name": "r²SCAN+rVV10", "program": "dft", "known_error": "On layered crystals in our tests, it missed measured formation enthalpies by 0.08 eV per atom and volumes by 1.9% on average. Its competing phases and elements may have used any of our builds. Put on one zero, their energies agreed within 0.13 meV per atom in nine of ten, but about one magnetic run in fifty ended in another state."}, "notes": ["A learned potential took the relaxation's first steps, and DFT finished it. No distortion of lower symmetry was looked for, except any that an order of spins or orbitals brings, so the crystal may be unstable against one.", "The values with spin–orbit coupling rest on a further run, with no atom moved and the spins started along c. All the others leave it out.", "The hull is built from a list of measured and predicted phases of these elements, in the same method. Most of those were relaxed by a learned potential and then loosely by DFT, which in a few left the potential's cell as it was.", "In our tests the cohesive energies of 22 transition metals missed by 0.4 eV per atom on average, and a compound carries its elements' errors in proportion.", "The states at the Fermi level are averaged over about 0.1 eV.", "A label such as Pd1 counts that element's sites, in the structure's order.", "The formation energy is relative to fcc Pd (ferromagnetic in r²SCAN+rVV10, unlike the real metal; the moments lower that metal by about 10 meV per Pd atom), bcc V and trigonal Te.", "Our list of phases has no other structure of this formula, so none was compared.", "r²SCAN+rVV10 can give a metal moments that are too large, or that the real one lacks, and can choose the wrong order."], "caution": "Some of these results are doubtful; see the notes after them.", "structure": {"cell": {"a": 20.961, "b": 3.793, "c": 17.522, "beta": 120.49}, "sites": [["Pd", "2a", 0, 0, 0], ["Pd", "4i", 0.1694, 0, 0.7003], ["V", "4i", 0.2919, 0, 0.4182], ["V", "4i", 0.4173, 0, 0.1504], ["Te", "4i", 0.0209, 0, 0.2645], ["Te", "4i", 0.1035, 0, 0.5218], ["Te", "4i", 0.1224, 0, 0.9856], ["Te", "4i", 0.1884, 0, 0.8665], ["Te", "4i", 0.2236, 0, 0.2477], ["Te", "4i", 0.305, 0, 0.5865], ["Te", "4i", 0.4302, 0, 0.3174], ["Te", "4i", 0.4603, 0, 0.8757]], "relaxed_in": "r²SCAN+rVV10", "before_relaxation": {"source": "a guess, made by putting other elements into another crystal's structure, and relaxing or resizing it with learned potentials", "space_group": "C2/m", "cell": {"a": 21.496, "b": 3.727, "c": 17.776, "beta": 119.04}, "sites": [["Pd", "2a", 0, 0, 0], ["Pd", "4i", 0.1691, 0, 0.6961], ["V", "4i", 0.2887, 0, 0.4195], ["V", "4i", 0.4187, 0, 0.151], ["Te", "4i", 0.0173, 0, 0.2593], ["Te", "4i", 0.1088, 0, 0.522], ["Te", "4i", 0.1214, 0, 0.9816], ["Te", "4i", 0.1835, 0, 0.8658], ["Te", "4i", 0.2267, 0, 0.2523], ["Te", "4i", 0.3075, 0, 0.5875], ["Te", "4i", 0.4277, 0, 0.3143], ["Te", "4i", 0.4614, 0, 0.8759]]}}, "values": {"formation_energy_eV_per_atom": -0.336, "energy_above_hull_meV_per_atom": 86, "cohesive_energy_eV_per_atom": 3.52, "band_gap_eV": 0.0, "states_at_fermi_level_per_eV_per_atom": 0.38, "unenhanced_sommerfeld_coefficient_mJ_per_K2_per_mol_of_atoms": 0.9, "density_g_per_cm3": 7.1, "volume_Å3_per_atom": 26.1, "magnetic_order": "ferrimagnetic", "kind_of_order_is_decided_in_this_method": false, "net_moment_μB_per_formula_unit": 0.12, "formation_energy_with_spin_orbit_eV_per_atom": -0.335, "band_gap_with_spin_orbit_eV": 0.0, "states_at_fermi_level_with_spin_orbit_per_eV_per_atom": 0.38, "dimensions_of_bonding": 2, "is_polar": false, "nearest_neighbours_Å": {"V–Te": 2.58, "Pd–Te": 2.68}, "neighbours": {"Pd1": "6 Te (4 at 2.68 and 2 at 2.70 Å) [PdTe₆ octahedron, angles 81 to 99°]", "Pd2": "6 Te (1 at 2.70, 4 at 2.72 and 1 at 2.73 Å) and 2 V at 3.21 Å [PdTe₆ octahedron, angles 79 to 104°]", "V1": "6 Te at 2.58 to 2.82 Å and 2 Pd at 3.21 Å [VTe₆ octahedron, angles 73 to 109°]", "V2": "8 Te (1 at 2.80, 2 at 2.81 and 5 at 2.82 Å)", "Te1": "2 V at 2.81 Å (85° apart) and 4 Te (2 at 3.14 and 2 at 3.28 Å)", "Te2": "2 V at 2.68 Å and 1 Pd at 2.70 Å", "Te3 and Te4": "1 Pd at 2.70 to 2.73 Å, 2 V at 2.82 Å and 1 Te at 3.03 Å", "Te5": "1 V at 2.58 Å and 2 Pd at 2.72 Å", "Te6": "3 V (2 at 2.75 and 1 at 2.82 Å)", "Te7 and Te8": "2 Pd at 2.68 to 2.72 Å, 1 V at 2.80 to 2.82 Å and 2 Te at 3.14 to 3.28 Å"}, "shortest_distances_of_other_pairs_Å": {"Pd–Pd": 3.79, "V–V": 3.79}, "lowest_mixture_of_other_formulas": [{"formula": "VTe2", "space_group": "Pa-3", "share_of_atoms": 0.522, "formation_energy_eV_per_atom": -0.547, "structure_is_by_analogy": true}, {"formula": "PdTe2", "space_group": "P-3m1", "share_of_atoms": 0.391, "formation_energy_eV_per_atom": -0.349, "structure_is_from": "the Materials Project"}, {"formula": "Te", "share_of_atoms": 0.087}], "energy_above_that_mixture_meV_per_atom": 86}, "notes_on_the_results": {"notes": ["Another order lies about as low in the rougher runs, and the net moment is small, so the kind of order isn't decided.", "Through its 6 Te, each Pd shares edges with 2 Pd and 4 V. Through its 6 Te, V1 shares edges with 2 Pd and 4 V. Through its 8 Te, V2 shares faces with 2 V, and edges with 4 Pd.", "The strongest bonds, judged by their lengths, form layers, and the shortest contact between those is Te–Te at 3.75 Å."]}, "run_times": {"relaxation_and_ground_state": ["The learned potential PET-OMat, first guess at the structure, which DFT may not use (23 atoms): 12 s on 4 vCPUs (AMD EPYC).", "r²SCAN+rVV10 single point, 28 runs: from 18 s (23 atoms, 54 k-points, light settings) to 3.4 min (46 atoms, 40 k-points, spin-polarised, light settings) on 16 vCPUs, summing to 37 min.", "r²SCAN+rVV10 relaxation, 6 runs (spin-polarised): from 1.8 min (23 atoms, 60 k-points, 9 steps) to 11 min (46 atoms, 40 k-points, 7 steps) on 16 vCPUs (Intel Xeon), summing to 36 min.", "r²SCAN+rVV10 single point with band energies (23 atoms, 240 k-points, bands at 131 k-points, spin-polarised): 4.7 min on 16 vCPUs (Intel Xeon).", "r²SCAN+rVV10 single point with density of states (23 atoms, 48 k-points, 384-point k-mesh for the density of states, spin-polarised): 2.5 min on 16 vCPUs (Intel Xeon).", "r²SCAN+rVV10+SOC single point with density of states (23 atoms, 48 k-points, 384-point k-mesh for the density of states): 4.3 min on 16 vCPUs (Intel Xeon).", "Together these used 23 vCPU-hours."]}}